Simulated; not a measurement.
{"formula": "K2NaCrH6", "space_group": "Fm-3m", "property": "relaxed structure and formation energy", "method": {"name": "r²SCAN", "program": "dft", "known_error": "On compounds other than oxides and halides in our tests, it missed measured formation enthalpies by 0.06 eV per atom and volumes by 1.6% on average. Its competing phases and elements may have used any of our builds. Put on one zero, their energies agreed within 0.13 meV per atom in nine of ten, but about one magnetic run in fifty ended in another state."}, "notes": ["A learned potential took the relaxation's first steps, and DFT finished it. No distortion of lower symmetry was looked for, except any that an order of spins or orbitals brings, so the crystal may be unstable against one.", "The hull is built from a list of measured and predicted phases of these elements, in the same method. Most of those were relaxed by a learned potential and then loosely by DFT, which in a few left the potential's cell as it was.", "In our tests the cohesive energies of 22 transition metals missed by 0.4 eV per atom on average, and a compound carries its elements' errors in proportion.", "The formation energy leaves out zero-point energy, which matters with so much hydrogen.", "The formation energy is relative to bcc K, bcc Na, antiferromagnetic bcc Cr and H₂ molecules.", "Our list of phases has no other structure of this formula, so none was compared.", "Its gap is called direct or indirect in the zone of the magnetic cell, which is twice as large as the crystal's primitive cell and folds its bands.", "r²SCAN can choose the wrong magnetic order, or give one to a crystal that really has none."], "caution": "Some of these results are doubtful; see the notes after them.", "structure": {"cell": {"a": 8.108}, "sites": [["K", "8c", 0.25, 0.25, 0.25], ["Na", "4a", 0, 0, 0], ["Cr", "4b", 0.5, 0.5, 0.5], ["H", "24e", 0.2842, 0, 0]], "relaxed_in": "r²SCAN", "before_relaxation": {"source": "a calculated one from the Alexandria database", "space_group": "Fm-3m", "cell": {"a": 8.102}, "sites": [["K", "8c", 0.25, 0.25, 0.25], ["Na", "4a", 0, 0, 0], ["Cr", "4b", 0.5, 0.5, 0.5], ["H", "24e", 0.284, 0, 0]]}}, "values": {"formation_energy_eV_per_atom": -0.314, "energy_above_hull_meV_per_atom": 0, "cohesive_energy_eV_per_atom": 2.34, "band_gap_eV": 3.13, "gap_is_direct": true, "least_direct_gap_eV": 3.13, "density_g_per_cm3": 1.98, "volume_Å3_per_atom": 13.32, "magnetic_order": "antiferromagnetic", "kind_of_order_is_decided_in_this_method": true, "net_moment_μB_per_formula_unit": 0.0, "dimensions_of_bonding": 3, "is_polar": false, "nearest_neighbours_Å": {"Cr–H": 1.75, "Na–H": 2.3, "K–H": 2.88}, "neighbours": {"K": "12 H at 2.88 Å [KH₁₂ cuboctahedron]", "Na": "6 H at 2.30 Å [NaH₆ octahedron]", "Cr": "6 H at 1.75 Å [CrH₆ octahedron]", "H": "1 Cr at 1.75 Å, 1 Na at 2.30 Å and 4 K at 2.88 Å"}, "shortest_distances_of_other_pairs_Å": {"K–Na": 3.51, "K–Cr": 3.51}, "lowest_mixture_of_other_formulas": [{"formula": "K3CrH6", "space_group": "Fm-3m", "share_of_atoms": 0.667, "formation_energy_eV_per_atom": -0.296, "structure_is_from": "Alexandria"}, {"formula": "Na3CrH6", "space_group": "Pnma", "share_of_atoms": 0.333, "formation_energy_eV_per_atom": -0.263, "structure_is_by_analogy": true}], "energy_above_that_mixture_meV_per_atom": -29}, "notes_on_the_results": {"notes": ["Through its 6 H, Na shares corners with 6 Cr. Through its 6 H, Cr shares corners with 6 Na. That count leaves out K.", "The relaxed crystal is itself among the listed phases, one from Alexandria.", "Without a U, the gap in r²SCAN of a compound with moments on an open d shell can be several times too narrow."]}, "run_times": {"relaxation_and_ground_state": ["The learned potential PET-OMat, first guess at the structure, which DFT may not use (10 atoms): 8 s on 4 vCPUs (Intel Xeon).", "r²SCAN single point, 7 runs: from 5 s (10 atoms, 4×4×4 k-mesh, light settings) to 9 s (20 atoms, 32 k-points, spin-polarised, light settings) on 4 vCPUs, summing to 51 s.", "r²SCAN single point (20 atoms, 216 k-points, spin-polarised): 8 s on 16 vCPUs (AMD EPYC).", "r²SCAN relaxation (10 atoms, 4×4×4 k-mesh, spin-polarised, 4 steps): 8 s on 4 vCPUs (Intel Xeon).", "r²SCAN single point with band energies, 3 runs (20 atoms, 216 k-points, spin-polarised): from 7 s (bands at 65 k-points) to 9 s (bands at 57 k-points) on 16 vCPUs (AMD EPYC), summing to 24 s.", "Together these used 13 vCPU-minutes."]}}